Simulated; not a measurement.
{"material": "amorphous Hf₆₇Al₃₃ oxide", "nominal_atomic_percent": {"Al": 11.64, "Hf": 23.63, "O": 64.73}, "how_its_cells_were_made": "The learned potential PET-MAD-S 1.6 cooled 6 melts of about 102 atoms (starting temperature 4100 to 4400 K) at 90 to 98 K/ps, with its pressure corrected to DFT's, to 45% of their starting temperature, and then to 300 K in a few ps. VASP, in r²SCAN+rVV10 without spin, then relaxed each glass's atoms and volume at 0 K. Springs kept the hot anions from pairing. So fast a quench leaves more disorder than a real glass has, and the composition may really crystallise or unmix.", "cells": 6, "density": {"method": "The volume that VASP's r²SCAN+rVV10 gave after the learned potential's quench.", "known_error": "It was 4% from the measured density (root mean square) in 45 oxide glasses and dense films.", "g_per_cm3": 7.79}, "thermal_conductivity": {"method": "Calculated by the harmonic theory of Allen and Feldman, in r²SCAN+rVV10 without spin, by our plane-wave PAW DFT code. That relaxed each cell's atoms again at its volume, to 0.003 eV/Å, and found its force constants by perturbation theory, at 500 eV and Γ. They were interpolated to 4×4×4 wavevectors, with the long-ranged forces of the Born charges. A mode's diffusivity sums its couplings to the others by the heat flux, and we gave that sum's delta function a Gaussian's standard deviation of 1.2 to 1.3 meV, which is four spacings of the lower half of the modes. The modes have Bose–Einstein statistics, and the structure is frozen at every temperature. Anharmonicity, the long free paths of sound waves, any electrons' heat and a film's interfaces are left out.", "known_error": "It usually reads low, and it failed its check on films. For about 55 bulk oxide glasses at room temperature, it gave a median 0.8 of the measured value, and 0.65 to 1.1 for eight in ten. About a quarter of those were measured as diffusivities, which we multiplied by our own heat capacities. For 19 oxide and nitride films the median was 0.8 too, but that range was 0.5 to 1.6, and it predicted the changes between one laboratory's films no better than assuming none. In–Zn and In–Ga–Zn oxides read 0.45 to 0.75, and no oxide of Hf or Zr could be checked. Other temperatures are nearly unchecked, and the cold values can be much lower still, as Si₃N₄'s was at 100 K.", "numerical_tests": "In tests on three to fourteen oxide cells each, other k-points, a higher cutoff or HSE06 moved the value at 300 K by under 2%. Twice the atoms moved Al₂O₃'s by 2%, and SiO₂'s by −1 ± 8%. VASP's force constants, with our own sum, agreed within 3% in two cells.", "cautions": ["Some of these results are doubtful; see the notes after them."], "at_300_k_w_per_m_k": 0.849, "its_standard_error_over_the_cells": 0.01, "by_cell_at_300_k_w_per_m_k": {"1": 0.855, "2": 0.816, "3": 0.89, "4": 0.833, "5": 0.826, "6": 0.872}, "thermal_diffusivity_at_300_k_mm2_per_s": 0.335, "by_temperature_w_per_m_k": {"100 K": 0.381, "150 K": 0.545, "200 K": 0.677, "250 K": 0.776, "300 K": 0.849, "400 K": 0.942, "500 K": 0.996, "600 K": 1.03}, "notes_on_the_results": {"cautions": ["In cell 5, some interpolated modes away from Γ are imaginary, and are left out."]}}, "minimum_thermal_conductivity": {"method": "Cahill and Pohl's formula, for comparison, with the speeds of sound from Voigt's averages of VASP's r²SCAN+rVV10 elastic constants. For those a learned potential proposed how the ions follow a strain.", "known_error": "For about 75 oxides and nitrides, the value at 300 K was a median 1.0 times the measured one, and 0.7 to 1.6 for eight in ten. Such cells' Young's moduli average about a fifth under the measured ones, so the speeds are probably a tenth low.", "longitudinal_and_transverse_speeds_km_per_s": [5.18, 2.72], "at_300_k_w_per_m_k": 1.0, "at_high_temperature_w_per_m_k": 1.1}, "thermodynamics": {"method": "Our harmonic sums over the same r²SCAN+rVV10 modes of our DFT code, at constant volume.", "known_error": "They weren't checked against measurements. They leave out anharmonicity, expansion, the glass transition and the configurational entropy.", "heat_capacity_j_per_g_k": {"100 K": 0.125, "150 K": 0.192, "200 K": 0.248, "250 K": 0.292, "300 K": 0.325, "400 K": 0.368, "500 K": 0.393, "600 K": 0.408}, "vibrational_entropy_at_300_k_j_per_k_and_mole_of_atoms": 18.2, "zero_point_energy_mev_per_atom": 74.5}, "vibrations": {"method": "Our sums over the same harmonic r²SCAN+rVV10 modes and Allen–Feldman diffusivities of our DFT code, with the cells pooled. A participation ratio is 1 where all atoms share a mode's energy equally.", "known_error": "They weren't checked against measurements. In four cells of various glasses, VASP's wavenumbers agreed within about 5 cm⁻¹ (root mean square). So small a cell describes the lowest band poorly, and overstates a localised mode's participation ratio.", "columns": ["per cent of the modes", "their mean diffusivity in mm²/s", "per cent of the conductivity at 300 K", "their mean participation ratio at Γ", "per cent of the infrared intensity at Γ, by the Born charges of every cell"], "by_wavenumber_per_cm": {"0 to 50": [1.4, 0.939, 5.4, 0.15, 0.1], "50 to 100": [6.8, 0.473, 13.0, 0.19, 0.6], "100 to 150": [8.7, 0.374, 13.1, 0.22, 1.3], "150 to 200": [7.6, 0.312, 9.2, 0.3, 2.5], "200 to 250": [7.0, 0.281, 7.4, 0.39, 5.6], "250 to 300": [7.0, 0.306, 7.7, 0.38, 8.7], "300 to 350": [7.1, 0.318, 7.6, 0.39, 9.5], "350 to 400": [6.8, 0.334, 7.1, 0.37, 9.1], "400 to 450": [6.9, 0.313, 6.4, 0.37, 9.7], "450 to 500": [6.6, 0.31, 5.6, 0.36, 10.7], "500 to 550": [6.5, 0.296, 4.8, 0.33, 10.2], "550 to 600": [5.7, 0.284, 3.7, 0.32, 8.9], "600 to 650": [5.0, 0.268, 2.7, 0.29, 7.0], "650 to 700": [4.1, 0.284, 2.1, 0.28, 5.3], "700 to 750": [4.3, 0.264, 1.9, 0.28, 3.0], "750 to 800": [3.7, 0.226, 1.2, 0.21, 3.0], "800 to 850": [2.6, 0.189, 0.6, 0.13, 2.4], "850 to 900": [1.6, 0.143, 0.3, 0.09, 1.5], "900 to 950": [0.5, 0.112, 0.1, 0.04, 1.0], "950 to 1000": [0.1, 0.024, 0.0, 0.02, 0.1]}}, "dielectric_response": {"method": "Perturbation theory in r²SCAN+rVV10 by our DFT code, on a shifted 2×2×2 mesh, with the ions' part from the harmonic modes at Γ. One soft mode can dominate that part in a cell, so these are medians over every cell.", "known_error": "These weren't themselves checked against measurements. In 356 oxide cells both constants were a median 2% above those of a method in VASP, whose static constant erred by about 25% against measured oxides. That one was 1.6 to 1.8 times too high for five of nine films with much La or Zr, and only 0.4 to 0.6 of the four highest measured constants, those of Nb₂O₅, SrTa₂O₆, LaLuO₃ and a bismuth borate.", "electronic_dielectric_constant": 3.89, "static_dielectric_constant": 16.1, "mean_born_charges_e": {"Al": 3.02, "Hf": 4.81, "O": -2.29}}, "run_times": ["r²SCAN+rVV10 relaxation, perturbation theory with a field and Allen–Feldman sums in our DFT code, 6 runs (102 atoms): 538 to 818 s each on 16 vCPUs (AMD EPYC)."]}